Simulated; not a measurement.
{"formula": "Ru7B3", "space_group": "P6_3mc", "property": "core-level shift in X-ray photoemission", "of": {"line": "Ru 3d", "reference": "ruthenium, in space group 194"}, "method": {"name": "r²SCAN without spin–orbit coupling, with a core electron lifted to the Fermi level on one atom in a supercell of 120 atoms, and the valence electrons relaxed (ΔSCF). Our own script subtracts the reference crystal's result", "program": "VASP 6.6.1", "known_error": "In our tests on 43 lines of metals it missed the measured shifts by 0.3 eV on average, and Pd's and Pt's in intermetallics were about 0.6 too high."}, "notes": ["The sites of Ru are numbered as the structure lists them, and a value without a site is the mean over its atoms.", "A positive shift is a higher binding energy than the reference's. The initial-state part is from the level's depth in the ground state, and the screening part is positive where the hole is screened less well than in the reference. Satellites, vibrations and surfaces are left out.", "The level's depth is from the crystal's own cell, and the screening part from two runs of the supercell with the same settings, with the hole and without. There the hole's atom is a species of its own, and the others may have softer PAW files.", "The reference was calculated at its measured structure."], "structure": {"cell": {"a": 7.461, "c": 4.702}, "sites": [["Ru", "2b", "1/3", "2/3", 0], ["Ru", "6c", 0.1215, 0.8785, 0.1711], ["Ru", "6c", 0.457, 0.543, 0.4979], ["B", "6c", 0.1897, 0.8103, 0.7604]], "relaxed_in": "r²SCAN", "starting_structure": "a measured one from the Crystallography Open Database"}, "values": {"binding_energy_from_the_fermi_level_eV": 279.94, "binding_energy_shift_eV": -0.06, "initial_state_part_eV": -0.02, "screening_part_eV": -0.05, "binding_energy_from_the_fermi_level_by_site_eV": {"Ru1": 279.89, "Ru2": 279.92, "Ru3": 279.97}, "binding_energy_shift_by_site_eV": {"Ru1": -0.11, "Ru2": -0.08, "Ru3": -0.03}, "initial_state_part_by_site_eV": {"Ru1": -0.04, "Ru2": -0.04, "Ru3": 0.02}, "screening_part_by_site_eV": {"Ru1": -0.07, "Ru2": -0.03, "Ru3": -0.05}, "counted_from": "the Fermi level", "reference_counted_from": "the Fermi level"}, "ground_state": {"method": "r²SCAN", "program": "our DFT code", "energy_above_hull_meV_per_atom": 72, "magnetic_order": "none"}, "run_times": {"this_property": ["VASP, r²SCAN ground state with its core levels, 2 runs: 35 s (2 atoms, 9,216 k-points) and 6.7 min (20 atoms, 539 k-points) on 16 vCPUs (AMD EPYC).", "VASP, r²SCAN ΔSCF core-level binding energy from a ground state and a core-hole run, 4 runs: from 7.2 min (36 atoms, 4×4×4 k-mesh) to 64 min (120 atoms, 36 k-points) on 16 vCPUs, summing to 3.0 h.", "Together these used 49 vCPU-hours.", "Its runs, timed or not, include those on its reference."]}}